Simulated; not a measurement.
{"material": "amorphous SiO₂/largely crystalline HfO₂ with an oxide layer of 50% Mg and 50% Sc", "family": "dipole layers between amorphous silica and largely crystalline hafnia", "design": {"dopant": "Sc", "codopant": "Mg", "share": 50}, "added_cations_1e14_per_cm2": {"Mg": 3.63, "Sc": 3.63}, "method": "Learned potentials made this structure. NEP89 quenched the two films, and PET-MAD relaxed them, and then, with every mass set to 25 u, melted the middle of the stack at 5000 K, held it at 3200 K for 4.5 ps, cooled it to 1400 K in 9 ps and then to 100 K, and relaxed it. r²SCAN at 500 eV (PAW, Γ point, dipole correction) then relaxed it for up to 12 steps, towards 0.12 eV/Å. Atoms tagged 0 stayed where the potentials put them, and those tagged 2 moved as one body. The undoped stacks' and crystalline oxides' values were calculated beforehand in the DFT code, with the same PAW files. A threshold shift is the vacuum step of a blank, which is the same stack with a layer of HfO₂, less this stack's.", "check_against_measurements": "This method missed its check: for six elements, differences between mean shifts were 0.32 V off, where 0.25 was allowed and predicting no change gives 0.44. That supports a large change's direction, and not its size. The other quantities are unchecked. Measured with Sc alone, in other stacks: −0.05 V for a whole film of its oxide, with fixed charge taken out (Adachi et al., ECS Transactions 11(4), 157, 2007).", "limits": "There is no silicon channel, gate metal or fixed charge, and the layer was put at the interface by hand. The potentials have no explicit long-range electrostatics. PET-MAD's energies favour large dipoles more than r²SCAN's do, so it probably exaggerates differences between layers. The slab's free faces can set its gap. The melt's height is fixed by an assumed volume for each oxide, which the added thickness mostly repeats.", "note": "This is one small glass. Its step scatters from glass to glass by 0.6 to 1.2 V, depending on the layer, so only the mean of many is a prediction. A state's shares are as the DFT code divides it among the atoms, and another division would give other shares.", "zero_of_the_shifts": "The blank only adds HfO₂ to HfO₂, which should shift nothing, yet its vacuum step lies 0.26 ± 0.05 V from that of the stack with no layer, for an unknown cause. So the zero of these shifts is unsure by about that much, and those from the blank were mostly more negative than the measured ones.", "threshold_shift_of_all_cells_V": {"mean": -0.277, "standard_error": 0.072, "cells": 128, "mean_from_the_stack_with_no_layer": -0.012}, "r2SCAN": {"vacuum_step_hafnia_less_silica_eV": -0.195, "slab_gap_eV": 3.641, "highest_filled_state_shares": {"Si": 0.0, "O": 0.94, "Hf": 0.06, "Sc": 0.0, "Mg": 0.0}, "lowest_empty_state_shares": {"Si": 0.02, "O": 0.26, "Hf": 0.1, "Sc": 0.62, "Mg": 0.0}, "threshold_shift_V": -0.966, "largest_force_left_eV_per_angstrom": 0.27, "dopants": {"Mg": {"effective_coordination_number": 4.41, "oxygen_bond_angstrom": 2.078, "share_of_its_oxygens_on_Si": 0.69, "share_of_its_oxygens_on_Hf": 0.5}, "Sc": {"effective_coordination_number": 5.03, "oxygen_bond_angstrom": 2.099, "share_of_its_oxygens_on_Si": 0.42, "share_of_its_oxygens_on_Hf": 0.79}}, "Si_O_Si_bridges": 39, "oxygens_on_one_Si": 18, "O_O_bonds": 0}, "structure_from_the_learned_potentials": {"cell_angstrom": [10.5, 10.5, 28.0], "elements": "Si Si O O Si O Si O Si Si O O O O O O Si O O Si O O Si O O O O O Si O O O O Si O O Si Si O O Si O Si Si O O Si Si O O O O O O Si O O O O O O O Si O O Si O Si Si O O Si O O O O O O Hf O Hf O O O Hf O O O O O O O Hf O O Hf O O O Hf O Hf Hf Hf Hf O Hf O Hf Hf O Hf O O O O O Hf O O Hf Hf O O Hf Hf O O O O O O O O O Hf Hf O O O Hf O Hf Hf O Sc O Mg Sc Mg O O O Mg Sc O O O O O Sc Mg", "tags": "010100001110000111011110010011111110011000011100010101100011100111101110222111122111211111221222111121221221211221212112212121111211122211211112111111111111111111", "positions_angstrom": [[4.026, 0.804, 6.031], [9.368, 3.939, 13.77], [7.85, 9.579, 5.184], [8.182, 4.644, 11.46], [6.425, 9.243, 5.942], [7.815, 1.216, 8.398], [9.622, 6.257, 5.86], [5.628, 2.714, 8.678], [3.516, 3.247, 11.851], [1.004, 1.738, 10.872], [1.327, 6.678, 11.761], [0.784, 2.546, 5.34], [5.471, 4.987, 5.391], [0.204, 5.222, 5.159], [9.85, 6.064, 7.478], [8.066, 6.659, 9.547], [7.165, 2.484, 9.203], [2.353, 10.001, 9.523], [6.724, 6.075, 7.452], [7.18, 5.458, 8.866], [10.303, 4.851, 9.775], [3.741, 3.708, 10.272], [9.672, 4.206, 11.095], [9.876, 7.841, 5.513], [8.093, 5.905, 5.35], [3.126, 4.534, 12.805], [2.8, 4.302, 5.279], [1.184, 4.244, 7.352], [8.917, 7.895, 10.16], [7.308, 2.109, 10.765], [1.661, 6.198, 8.914], [1.617, 1.795, 9.358], [6.949, 9.917, 12.414], [4.721, 4.036, 9.016], [5.744, 5.184, 9.599], [3.598, 0.368, 7.564], [8.024, 10.09, 8.308], [1.519, 7.12, 10.23], [4.766, 2.474, 12.541], [4.524, 2.376, 5.874], [1.084, 0.961, 5.643], [5.212, 10.276, 5.558], [9.383, 9.387, 5.754], [8.088, 8.883, 12.977], [10.416, 4.533, 12.569], [4.664, 9.85, 11.044], [1.238, 4.073, 5.74], [2.177, 0.593, 8.353], [4.113, 4.438, 7.531], [3.016, 7.757, 10.181], [6.049, 7.687, 5.544], [5.662, 6.373, 15.224], [2.629, 0.649, 5.162], [8.326, 9.365, 9.728], [5.338, 9.456, 12.507], [6.734, 9.429, 7.544], [9.28, 9.691, 7.359], [1.032, 0.646, 7.23], [7.869, 3.95, 8.77], [10.074, 2.617, 10.869], [0.035, 7.909, 9.986], [10.432, 10.447, 5.061], [4.257, 4.004, 5.974], [6.054, 3.161, 14.953], [8.598, 2.556, 13.296], [10.423, 7.792, 15.84], [7.75, 7.782, 14.072], [0.467, 5.274, 8.372], [3.19, 9.27, 10.698], [8.542, 7.814, 11.766], [2.42, 9.308, 12.117], [6.55, 6.152, 5.857], [5.432, 9.834, 22.127], [7.898, 8.415, 20.784], [2.882, 9.958, 22.24], [6.413, 0.99, 16.377], [9.352, 3.277, 17.714], [0.139, 1.349, 20.192], [2.733, 3.069, 16.821], [10.405, 9.985, 22.283], [9.734, 1.411, 21.93], [1.399, 8.092, 16.47], [0.2, 8.29, 20.301], [3.057, 6.426, 14.706], [9.501, 4.748, 21.797], [1.292, 3.116, 18.51], [9.004, 1.245, 16.142], [0.331, 0.44, 11.609], [1.164, 1.495, 16.475], [0.076, 4.901, 20.067], [2.994, 6.615, 22.168], [7.922, 4.563, 20.613], [2.223, 10.044, 16.659], [0.498, 3.074, 22.077], [8.367, 6.441, 22.258], [6.654, 10.019, 20.557], [4.747, 10.146, 13.872], [4.21, 6.493, 18.25], [5.394, 4.861, 20.183], [2.777, 6.47, 16.858], [5.462, 1.359, 20.321], [5.452, 8.064, 18.042], [4.137, 8.297, 21.678], [1.827, 3.07, 20.551], [0.757, 9.294, 13.074], [2.65, 8.324, 20.264], [1.538, 10.021, 20.634], [3.886, 8.551, 16.634], [4.189, 1.111, 21.931], [5.26, 1.417, 18.166], [1.456, 6.369, 18.456], [9.559, 8.09, 21.835], [0.307, 6.501, 22.139], [5.322, 8.378, 20.042], [2.727, 4.862, 20.323], [6.558, 2.886, 18.191], [5.715, 1.801, 22.939], [5.508, 4.758, 18.144], [6.213, 10.051, 18.491], [8.584, 3.021, 22.639], [6.863, 6.389, 20.74], [0.118, 4.878, 17.94], [7.973, 0.931, 21.209], [1.552, 4.767, 16.502], [4.256, 4.998, 21.832], [7.577, 6.476, 15.745], [6.988, 8.263, 16.704], [1.407, 10.308, 18.421], [5.866, 4.96, 12.879], [3.413, 3.075, 22.001], [9.488, 9.072, 16.07], [7.155, 4.867, 16.826], [3.402, 2.855, 14.936], [5.486, 6.827, 22.114], [2.667, 1.206, 20.409], [1.62, 6.525, 20.57], [4.674, 4.68, 14.398], [3.753, 0.941, 16.775], [5.945, 4.354, 22.619], [4.028, 3.028, 18.391], [10.313, 1.504, 18.09], [6.696, 6.541, 18.701], [7.912, 10.113, 16.919], [6.774, 2.868, 21.699], [10.444, 3.411, 14.839], [1.62, 5.75, 13.411], [0.311, 7.57, 14.217], [4.55, 7.912, 14.604], [10.436, 1.432, 14.849], [7.316, 6.163, 12.622], [8.832, 0.183, 18.52], [1.338, 10.285, 14.636], [8.41, 5.15, 14.262], [6.68, 3.298, 12.271], [4.876, 1.536, 14.704], [4.105, 4.716, 16.565], [5.294, 7.887, 12.769], [9.269, 9.964, 13.259], [2.142, 2.341, 11.844], [9.705, 6.457, 16.523], [7.553, 2.89, 16.423], [8.783, 1.159, 11.81]]}, "structure_after_r2SCAN": {"cell_angstrom": [10.5, 10.5, 28.0], "elements": "Si Si O O Si O Si O Si Si O O O O O O Si O O Si O O Si O O O O O Si O O O O Si O O Si Si O O Si O Si Si O O Si Si O O O O O O Si O O O O O O O Si O O Si O Si Si O O Si O O O O O O Hf O Hf O O O Hf O O O O O O O Hf O O Hf O O O Hf O Hf Hf Hf Hf O Hf O Hf Hf O Hf O O O O O Hf O O Hf Hf O O Hf Hf O O O O O O O O O Hf Hf O O O Hf O Hf Hf O Sc O Mg Sc Mg O O O Mg Sc O O O O O Sc Mg", "tags": "010100001110000111011110010011111110011000011100010101100011100111101110222111122111211111221222111121221221211221212112212121111211122211211112111111111111111111", "positions_angstrom": [[4.026, 0.804, 6.031], [9.417, 3.694, 13.688], [7.85, 9.579, 5.184], [8.055, 4.637, 11.402], [6.425, 9.243, 5.942], [7.815, 1.216, 8.398], [9.622, 6.257, 5.86], [5.628, 2.714, 8.678], [3.392, 3.115, 11.735], [0.875, 1.671, 10.788], [1.24, 6.958, 11.733], [0.784, 2.546, 5.34], [5.471, 4.987, 5.391], [0.204, 5.222, 5.159], [9.85, 6.064, 7.478], [8.04, 6.71, 9.613], [7.15, 2.484, 9.196], [2.345, 9.978, 9.486], [6.724, 6.075, 7.452], [7.167, 5.476, 8.888], [10.244, 4.88, 9.758], [3.664, 3.643, 10.189], [9.538, 4.184, 11.024], [9.876, 7.841, 5.513], [8.093, 5.905, 5.35], [2.95, 4.423, 12.651], [2.8, 4.302, 5.279], [1.184, 4.244, 7.352], [9.052, 7.923, 10.056], [7.236, 2.064, 10.741], [1.732, 6.073, 8.965], [1.562, 1.778, 9.313], [7.088, 9.742, 12.208], [4.706, 4.024, 9.011], [5.713, 5.197, 9.589], [3.598, 0.368, 7.564], [8.024, 10.09, 8.308], [1.559, 7.155, 10.136], [4.612, 2.281, 12.398], [4.524, 2.376, 5.874], [1.084, 0.961, 5.643], [5.212, 10.276, 5.558], [9.383, 9.387, 5.754], [8.243, 8.787, 12.886], [10.312, 4.505, 12.474], [4.742, 9.807, 10.888], [1.238, 4.073, 5.74], [2.177, 0.593, 8.353], [4.113, 4.438, 7.531], [3.065, 7.752, 10.119], [6.049, 7.687, 5.544], [5.639, 6.23, 14.8], [2.629, 0.649, 5.162], [8.354, 9.365, 9.707], [5.468, 9.32, 12.282], [6.734, 9.429, 7.544], [9.28, 9.691, 7.359], [1.032, 0.646, 7.23], [7.852, 3.959, 8.77], [9.974, 2.592, 10.764], [0.125, 7.899, 9.646], [10.432, 10.447, 5.061], [4.257, 4.004, 5.974], [5.99, 3.015, 14.585], [8.572, 2.385, 13.156], [10.317, 7.674, 15.697], [7.762, 7.523, 13.731], [0.467, 5.274, 8.372], [3.23, 9.275, 10.636], [9.139, 8.04, 11.692], [2.47, 9.384, 12.047], [6.55, 6.152, 5.857], [5.289, 9.72, 21.851], [7.755, 8.301, 20.509], [2.739, 9.844, 21.965], [6.3, 0.91, 16.101], [9.23, 3.18, 17.39], [-0.009, 1.262, 19.914], [2.556, 2.935, 16.528], [10.262, 9.871, 22.008], [9.591, 1.297, 21.655], [1.285, 7.958, 16.329], [0.049, 8.153, 20.021], [2.988, 6.374, 14.457], [9.358, 4.634, 21.522], [1.159, 2.994, 18.211], [8.896, 1.111, 15.916], [0.187, 0.322, 11.422], [1.063, 1.283, 16.215], [-0.061, 4.771, 19.787], [2.85, 6.501, 21.892], [7.779, 4.449, 20.338], [2.112, 9.901, 16.413], [0.354, 2.96, 21.801], [8.224, 6.327, 21.982], [6.51, 9.905, 20.282], [4.888, 9.902, 13.689], [4.106, 6.379, 17.999], [5.261, 4.74, 19.917], [2.672, 6.364, 16.622], [5.318, 1.245, 20.046], [5.353, 7.95, 17.773], [3.994, 8.183, 21.403], [1.684, 2.956, 20.276], [0.707, 9.008, 12.786], [2.506, 8.21, 19.989], [1.395, 9.907, 20.358], [3.8, 8.395, 16.357], [4.046, 0.997, 21.656], [5.14, 1.3, 17.884], [1.365, 6.201, 18.196], [9.416, 7.976, 21.56], [0.164, 6.386, 21.864], [5.168, 8.285, 19.759], [2.584, 4.748, 20.048], [6.428, 2.763, 17.909], [5.571, 1.687, 22.663], [5.338, 4.613, 17.895], [6.105, 9.934, 18.2], [8.441, 2.906, 22.364], [6.72, 6.275, 20.465], [-0.006, 4.752, 17.672], [7.829, 0.817, 20.934], [1.418, 4.677, 16.172], [4.113, 4.884, 21.557], [7.494, 6.301, 15.525], [6.85, 8.141, 16.371], [1.272, 10.188, 18.181], [5.611, 4.756, 12.577], [3.27, 2.961, 21.726], [9.382, 8.954, 15.894], [6.915, 4.759, 16.587], [3.338, 2.714, 14.712], [5.342, 6.713, 21.839], [2.524, 1.092, 20.134], [1.477, 6.411, 20.294], [4.519, 4.531, 14.169], [3.653, 0.776, 16.506], [5.802, 4.24, 22.343], [3.883, 2.904, 18.071], [10.179, 1.375, 17.806], [6.594, 6.45, 18.427], [7.781, 10.009, 16.674], [6.631, 2.754, 21.424], [10.635, 3.034, 14.496], [1.498, 5.703, 13.295], [0.216, 7.378, 14.1], [4.52, 7.838, 14.383], [10.327, 1.069, 14.572], [6.73, 6.218, 12.367], [8.696, 0.068, 18.275], [1.29, 9.977, 14.422], [8.425, 4.724, 14.417], [6.651, 3.154, 12.342], [4.795, 1.376, 14.465], [3.975, 4.623, 16.292], [5.377, 7.731, 12.406], [9.307, 9.915, 13.364], [2.018, 2.219, 11.771], [9.574, 6.362, 16.386], [7.456, 2.815, 16.123], [8.699, 1.055, 11.649]]}, "run_times": ["melt and quench of 2 cells with the learned potential PET-MAD, 64 runs (162 atoms): 2,001 to 4,975 s each on 4 vCPUs (AMD EPYC, Intel Xeon).", "r²SCAN relaxation, 128 runs (162 atoms): 108 to 693 s each on 16 vCPUs (AMD EPYC, Intel Xeon).", "HSE06 single point, 4 runs (162 atoms): 415 to 692 s each on 16 vCPUs (AMD EPYC)."]}